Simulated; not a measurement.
{"formula": "CuZnSe2", "space_group": "Pmn2_1", "property": "band gap", "method": {"name": "HSE06, without phonons or spin–orbit coupling", "program": "dft", "known_error": "In our tests HSE06 closed several narrow gaps, of up to 0.3 eV, and an optical one of 0.75 eV. A zero can also be false where the real crystal has a lower symmetry."}, "notes": ["The calculation keeps the crystal's symmetry, so it could miss a gap that needs orbitals or charges to order, or atoms to pair."], "caution": "The crystal's structure or ground state is in some doubt; see the notes after the results.", "values": {"band_gap_eV": 0.0}, "structure": {"cell": {"a": 3.951, "b": 7.902, "c": 5.486}, "sites": [["Cu", "2a", 0, 0.1215, 0], ["Zn", "2a", 0, 0.6296, 0.0114], ["Se", "2a", 0, 0.3694, 0.2509], ["Se", "2a", 0, 0.8838, 0.2655]], "relaxed_in": "r²SCAN", "starting_structure": "a calculated one from the Alexandria database"}, "ground_state": {"method": "r²SCAN", "program": "dft", "energy_above_hull_meV_per_atom": 47, "band_gap_eV": 0.0, "magnetic_order": "none"}, "notes_on_the_results": {"notes": ["The remaining notes are on the crystal's structure and ground state.", "Another structure of this formula, one from Alexandria in space group R3m, lies 6 meV per atom below the crystal."]}, "run_times": {"this_property": ["HSE06 single point with band energies (8 atoms, 108 k-points, bands at 8 k-points): 65 s on 16 vCPUs (Intel Xeon).", "HSE06 single point (8 atoms, 108 k-points): 44 s on 16 vCPUs (Intel Xeon).", "Together these used 29 vCPU-minutes."]}}